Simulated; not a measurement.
{"formula": "KSrAsO4·8H2O", "space_group": "I4_1md", "property": "Seebeck coefficient against doping and temperature", "of": {"carriers": "holes"}, "method": {"name": "Boltzmann equation at a constant relaxation time, on HSE06's bands with spin–orbit coupling, as our own script fitted them to its levels and r²SCAN's", "program": "The DFT code and BoltzTraP2 26.3.1", "known_error": "In our only tests with gaps over 1 eV in r²SCAN, on three oxides and TiCoSb, whose gaps reach 2.2 eV, it fell short of all 14 measured coefficients, typically by a third. Our checks add no k-points between the lines that a note describes, so a value can occasionally be off by several times what they show, above all where many bands cross near an edge, as in a supercell."}, "notes": ["Each mass is that of one parabolic band with as many holes and the same conductivity or Seebeck coefficient.", "The values without an axis are for grains of all orientations side by side.", "While one sign of carrier conducts, the coefficient depends on how the relaxation time changes with energy, and not on its length. The second set of values has scattering in proportion to the density of states, which in doped crystals missed measurements by more, nearly always falling short, and sometimes had the wrong sign.", "Doping only moves the Fermi level in the static crystal's bands, which is crude at 10²¹ per cm³. Phonon drag and polarons are left out, and whether the crystal can be so doped or so heated isn't calculated.", "The remaining notes are on the crystal's structure and ground state.", "The gap in r²SCAN is typically 20 to 30% too narrow, by our tests."], "caution": "Some of these results are doubtful; see the notes after them.", "values": {"net_doping_per_cm3": [1e+18, 1e+19, 1e+20, 1e+21], "seebeck_coefficient_microvolt_per_K": {"300 K": [747, 548, 350, 157], "600 K": [809, 610, 412, 213], "900 K": [830, 632, 433, 232]}, "seebeck_coefficient_with_scattering_by_density_of_states_microvolt_per_K": {"300 K": [700, 501, 303, 109], "600 K": [776, 578, 380, 181], "900 K": [808, 610, 411, 211]}, "seebeck_coefficient_by_axis_microvolt_per_K": {"a": {"300 K": [773, 575, 378, 192], "600 K": [833, 635, 436, 238], "900 K": [848, 650, 451, 250]}, "c": {"300 K": [737, 538, 340, 143], "600 K": [796, 598, 399, 199], "900 K": [819, 621, 422, 221]}}, "conductivity_over_relaxation_time_1e18_per_ohm_m_s": {"300 K": [0.0014, 0.014, 0.14, 1.1], "600 K": [0.00062, 0.0062, 0.062, 0.55], "900 K": [0.00039, 0.0039, 0.039, 0.36]}, "conductivity_over_relaxation_time_by_axis_1e18_per_ohm_m_s": {"a": {"300 K": [0.00058, 0.0058, 0.057, 0.48], "600 K": [0.00032, 0.0032, 0.032, 0.3], "900 K": [0.00022, 0.0022, 0.022, 0.21]}, "c": {"300 K": [0.0031, 0.031, 0.3, 2.4], "600 K": [0.0012, 0.012, 0.12, 1.1], "900 K": [0.00073, 0.0073, 0.072, 0.66]}}, "fermi_level_below_the_valence_band_top_eV": {"300 K": [-0.18, -0.12, -0.06, 0.0], "600 K": [-0.42, -0.3, -0.18, -0.06], "900 K": [-0.67, -0.49, -0.31, -0.13]}, "conductivity_mass_in_electron_masses": {"300 K": [20, 20, 20, 25], "600 K": [45, 45, 46, 51], "900 K": [72, 72, 73, 78]}, "seebeck_mass_in_electron_masses": {"300 K": [7.1, 7.1, 7.1, 6.5], "600 K": [5.7, 5.7, 5.7, 5.4], "900 K": [4.5, 4.5, 4.5, 4.2]}, "highest_power_factor_over_relaxation_time_1e10_W_per_m_K2_s": {"300 K": 2.9, "600 K": 2.5, "900 K": 1.9}, "doping_at_that_power_factor_per_cm3": {"300 K": 6e+20, "600 K": 1e+21, "900 K": 1e+21}, "seebeck_coefficient_at_that_power_factor_microvolt_per_K": {"300 K": 195, "600 K": 213, "900 K": 232}, "gap_of_these_bands_eV": 6.34}, "structure": {"cell": {"a": 7.108, "c": 23.53}, "sites": [["K", "4a", 0, 0, -0.0002], ["Sr", "4a", 0, 0, 0.1596], ["H", "16c", 0.1095, 0.3543, 0.074], ["H", "16c", 0.1099, 0.1412, 0.3465], ["H", "16c", 0.1696, 0.2289, 0.6759], ["H", "16c", 0.1743, 0.2929, 0.7385], ["As", "4a", 0, 0, 0.5828], ["O", "8b", 0, 0.1981, 0.623], ["O", "8b", 0, 0.219, 0.3375], ["O", "8b", 0, 0.2831, 0.0872], ["O", "8b", 0, 0.3013, 0.7929], ["O", "16c", 0.2313, 0.2576, 0.4559]], "relaxed_in": "r²SCAN", "starting_structure": "a calculated one from the Materials Project"}, "ground_state": {"method": "r²SCAN", "program": "dft", "energy_above_hull_meV_per_atom": 0, "magnetic_order": "none"}, "notes_on_the_results": {"notes": ["The holes are so heavy that they may hop rather than move in bands, which the calculation assumes.", "The bands are r²SCAN's, corrected by a fit to HSE06's own levels at 33 k-points. Near the edges the fit misses a point that is left out of it by about 1 meV, on average.", "The bands have a gap of 6.34 eV, against a gap of 5.12 eV in r²SCAN with spin–orbit coupling.", "Within 0.3 eV of their top, the valence bands have maxima at Γ (one valley), at the zone-boundary point k = (0.5, 0.5, 0) (one valley, 0.06 eV lower), at the zone-boundary point k = (0.5, 0, 0.5) (2 valleys, in one spin–orbit branch, 0.07 eV lower), at the zone-boundary point k = (0.5, 0, 0.5) (one valley, in one spin–orbit branch, 0.08 eV lower) and further off at other points. Here k is in the reciprocal axes of the conventional cell. Valleys with a barrier of under 15 meV between them count as one. Where the coupling parts the spins, a valley that is named for a point may lie beside it. Where two bands cross, the interpolation can make the crossing look like a valley.", "The sums count the calculated bands' states within 1.2 eV of the band edges, with BoltzTraP2's limit on the Fermi function's argument (fd._FD_XMAX) set to 60. For the second set, our script finds the mean squared velocity at each energy in bins of 0.005 meV, on up to eight randomly shifted k-meshes.", "BoltzTraP2 interpolated the bands from 195 k-points that symmetry leaves distinct, and misses further points near the edges by about 1 meV. The crystal's lattice planes lie up to 11.8 Å apart, so each k-point near a band edge was put on a line of 16 across the zone, at right angles to those planes. As a check, the sums were repeated with lines of half as many, and with a Fourier series that is smoother from one line to the next, each time with other random shifts. That changes the given tables of Seebeck coefficients and conductivities by 1% or less, with a coefficient's size taken as at least 86 μV/K and at most 500.", "The highest power factor is sought among the dopings of 10¹⁷ to 10²¹ per cm³ that give the coefficient the carriers' own sign, and leave the Fermi level within 0.5 eV of the gap. At 600 and 900 K it is still rising at one of those limits."]}, "run_times": {"this_property": ["r²SCAN+SOC single point with band energies, 5 runs (62 atoms, 25 k-points): from 43 s (bands at 3 k-points) to 2.6 min (bands at 41 k-points) on 16 vCPUs (Intel Xeon), summing to 6.2 min.", "Gaussian-process model of a hybrid's correction to the bands, 3 runs: 2 to 3 s each on 4 vCPUs (Intel Xeon), summing to 7 s.", "HSE06+SOC single point with band energies, 5 runs (62 atoms, 9 k-points, bands at 6 k-points, light settings): 4.3 to 9.1 min each on 32 vCPUs (Intel Xeon), summing to 29 min.", "r²SCAN+SOC single point with band energies, 3 runs (62 atoms, 25 k-points, bands at 51 k-points): 4.5 to 7.8 min each on 16 vCPUs (Intel Xeon), summing to 18 min.", "BoltzTraP2, band interpolation and Boltzmann transport, 3 runs (62 atoms, 58 bands): from 58 s to 71 s (both of those: 195 irreducible k-points) on 4 vCPUs (Intel Xeon), summing to 3.1 min.", "BoltzTraP2, band interpolation and search for valleys (62 atoms, 58 bands, 48 irreducible k-points): 4 s on 4 vCPUs (Intel Xeon).", "Together these used 22 vCPU-hours."]}}